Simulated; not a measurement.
{"material": "amorphous Si₂₉B₂₇Al₂₅Ge₁₉ oxide", "nominal_atomic_percent": {"Al": 9.12, "B": 9.85, "Ge": 6.93, "O": 63.5, "Si": 10.58}, "how_its_cells_were_made": "The learned potential PET-MAD-S 1.6 cooled 6 melts of about 100 atoms (starting temperature 4000 to 4500 K) at 110 to 120 K/ps, with its pressure corrected to DFT's, to 45% of their starting temperature, and then to 300 K in a few ps. VASP, in r²SCAN+rVV10 without spin, then relaxed each glass's atoms and volume at 0 K. Springs kept the hot anions from pairing. So fast a quench leaves more disorder than a real glass has, and the composition may really crystallise or unmix.", "cell": "Number 1 of 4. One cell's values scatter about the glass's.", "atoms_in_the_cell": {"Al": 8, "B": 10, "Ge": 7, "O": 63, "Si": 11}, "structure": {"method": "A learned potential's quench, last relaxed in r²SCAN+rVV10 by our DFT code.", "cubic_cell_side_angstrom": 10.868, "positions_angstrom": {"Al": [[0.17, 7.68, 4.32], [7.7, 3.26, 7.17], [5.73, 10.02, 4.78], [10.73, 3.23, 2.84], [7.91, 4.27, 4.53], [5.17, 8.8, 2.5], [4.87, 10.73, 10.69], [8.87, 6.71, 2.26]], "B": [[8.2, 7.48, 10.78], [3.63, 6.32, 8.02], [6.92, 0.9, 9.23], [9.95, 0.07, 3.22], [9.13, 3.03, 0.59], [6.98, 1.54, 4.89], [1.33, 5.59, 3.06], [10.67, 10.25, 5.38], [10.24, 6.06, 0.22], [1.86, 1.25, 3.76]], "Ge": [[3.19, 8.56, 0.57], [5.46, 7.98, 6.8], [2.3, 5.72, 10.43], [4.64, 3.86, 4.35], [3.4, 6.54, 2.98], [6.37, 6.68, 4.06], [10.86, 9.15, 1.46]], "O": [[7.46, 7.91, 9.72], [4.44, 2.54, 3.24], [6.99, 8.67, 7.32], [3.7, 3.0, 8.41], [0.13, 0.19, 6.44], [4.73, 1.05, 1.05], [6.43, 8.6, 3.79], [6.2, 3.92, 7.76], [9.04, 3.2, 10.1], [2.27, 5.52, 2.02], [9.85, 9.69, 0.15], [4.68, 9.17, 5.84], [10.19, 7.91, 2.65], [9.67, 10.75, 4.53], [0.74, 1.98, 3.62], [3.49, 6.89, 0.17], [1.02, 3.44, 8.96], [0.41, 4.75, 3.42], [7.91, 2.84, 1.25], [7.44, 2.68, 5.51], [7.76, 7.52, 1.19], [0.2, 10.39, 2.63], [4.35, 7.5, 8.06], [3.63, 5.28, 4.24], [7.9, 0.83, 10.16], [5.99, 6.64, 5.75], [1.44, 8.56, 0.75], [9.71, 5.51, 1.35], [6.21, 4.62, 4.08], [4.46, 3.12, 5.91], [5.21, 6.79, 2.68], [1.6, 6.77, 3.81], [4.95, 9.18, 0.78], [0.6, 5.81, 10.6], [3.38, 8.32, 2.51], [10.02, 6.71, 5.28], [8.02, 6.09, 3.66], [4.93, 10.56, 3.26], [7.52, 1.69, 8.18], [9.08, 0.76, 2.43], [8.9, 6.84, 7.69], [9.01, 3.24, 3.53], [2.86, 4.07, 10.64], [9.48, 7.02, 10.44], [8.43, 4.77, 6.15], [0.47, 9.13, 5.14], [9.3, 9.34, 8.44], [2.32, 1.44, 10.01], [3.32, 9.97, 10.06], [5.7, 0.36, 9.27], [10.2, 0.86, 9.18], [2.44, 0.45, 7.64], [2.29, 0.86, 5.02], [6.61, 0.43, 5.51], [10.82, 5.01, 7.13], [6.91, 1.66, 3.5], [2.63, 0.86, 2.68], [4.06, 5.32, 7.21], [9.48, 2.88, 7.76], [0.95, 9.89, 9.28], [2.48, 6.17, 8.74], [10.32, 2.9, 1.2], [1.05, 2.59, 6.58]], "Si": [[8.19, 8.16, 8.28], [2.49, 2.98, 9.49], [4.65, 3.83, 7.38], [10.23, 10.14, 9.48], [2.21, 0.03, 9.19], [0.16, 3.49, 7.6], [8.18, 2.08, 2.63], [9.58, 5.9, 6.56], [8.92, 1.87, 9.18], [1.51, 1.03, 6.43], [4.23, 1.07, 2.57]]}}, "density": {"method": "The volume that VASP's r²SCAN+rVV10 gave after the learned potential's quench.", "known_error": "It was 4% from the measured density (root mean square) in 45 oxide glasses and dense films.", "g_per_cm3": 2.78}, "thermal_conductivity": {"method": "Calculated by the harmonic theory of Allen and Feldman, in r²SCAN+rVV10 without spin, by our plane-wave PAW DFT code. That relaxed the cell's atoms again at its volume, to 0.003 eV/Å, and found its force constants by perturbation theory, at 500 eV and Γ. They were interpolated to 4×4×4 wavevectors, with the long-ranged forces of the Born charges. A mode's diffusivity sums its couplings to the others by the heat flux, and we gave that sum's delta function a Gaussian's standard deviation of 1.6 meV, which is four spacings of the lower half of the modes. The modes have Bose–Einstein statistics, and the structure is frozen at every temperature. Anharmonicity, the long free paths of sound waves, any electrons' heat and a film's interfaces are left out.", "known_error": "It usually reads low, and it failed its check on films. For about 55 bulk oxide glasses at room temperature, it gave a median 0.8 of the measured value, and 0.65 to 1.1 for eight in ten. About a quarter of those were measured as diffusivities, which we multiplied by our own heat capacities. For 19 oxide and nitride films the median was 0.8 too, but that range was 0.5 to 1.6, and it predicted the changes between one laboratory's films no better than assuming none. In–Zn and In–Ga–Zn oxides read 0.45 to 0.75, and no oxide of Hf or Zr could be checked. Other temperatures are nearly unchecked, and the cold values can be much lower still, as Si₃N₄'s was at 100 K.", "at_300_k_w_per_m_k": 0.73, "along_x_y_and_z_at_300_k_w_per_m_k": [0.674, 0.761, 0.753], "by_temperature_w_per_m_k": {"100 K": 0.373, "150 K": 0.51, "200 K": 0.606, "250 K": 0.677, "300 K": 0.73, "400 K": 0.801, "500 K": 0.846, "600 K": 0.875}}, "dielectric_response": {"method": "Perturbation theory in r²SCAN+rVV10 by our DFT code, on a shifted 2×2×2 mesh, with the ions' part from the harmonic modes at Γ. One soft mode can dominate that part in a cell.", "known_error": "These weren't themselves checked against measurements. In 356 oxide cells both constants were a median 2% above those of a method in VASP, whose static constant erred by about 25% against measured oxides. That one was 1.6 to 1.8 times too high for five of nine films with much La or Zr, and only 0.4 to 0.6 of the four highest measured constants, those of Nb₂O₅, SrTa₂O₆, LaLuO₃ and a bismuth borate.", "electronic_dielectric_constant": 2.46, "static_dielectric_constant": 5.38, "mean_born_charges_e": {"Al": 2.75, "B": 2.11, "Ge": 3.34, "O": -1.63, "Si": 3.31}}, "notes_on_the_results": {"remarks": ["One melt gave no relaxation. The run was lost.", "One melt gave no relaxation. The relaxation stalled."]}, "run_times": ["r²SCAN+rVV10 relaxation, perturbation theory with a field and Allen–Feldman sums in our DFT code (99 atoms): 405 s on 16 vCPUs (AMD EPYC)."]}